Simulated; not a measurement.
{"formula": "PtS2", "space_group": "P-3m1", "property": "an insulator's optical gap, which is its quasiparticle gap less the exciton's binding", "method": {"name": "G₀W₀ with the Wannier–Mott model, starting from the crystal as relaxed in r²SCAN+rVV10", "program": "dft", "as_run": ["Optical gap by G₀W₀, with the Wannier–Mott model in place of the Bethe–Salpeter equation, in the DFT code, from r²SCAN's states on its structure from r²SCAN+rVV10. Spin–orbit coupling, phonons and the ions' screening are left out."], "by_quantity": ["optical gap: G₀W₀ and the Wannier–Mott model, for the lowest exciton, which may be dark or indirect; estimated for the indirect exciton, with the direct one at 1.46 eV, and with the binding by the Wannier–Mott model"], "in_general": "The lowest singlet exciton's binding energy is taken off G₀W₀'s gap from r²SCAN, which copper can make 1 eV too low. Spin–orbit coupling, phonons and the ions' screening are left out. The result missed 45 measured optical gaps above 3 eV by 0.4 eV on average, against HSE06's 0.8. It was 0.3 eV too high in d⁰ and f⁰ oxides under 5 eV, probably partly because our basis is incomplete, and averaged 0.3 too low above 5 eV. The DFT code calculates the quasiparticle levels and solves the equation. Our own scripts extrapolate both in k-points and basis, subtract the binding from the gap, and use the Wannier–Mott formula for an exciton that is too wide.", "caveats": ["No parameter was fitted to measurement, but r²SCAN is G₀W₀'s usual start here because it came nearest to measured gaps in tests, which may have included this crystal."]}, "notes": ["Optical gap by G₀W₀, with the Wannier–Mott model in place of the Bethe–Salpeter equation, in the DFT code, from r²SCAN's states on its structure from r²SCAN+rVV10. Spin–orbit coupling, phonons and the ions' screening are left out."], "structure": {"cell": {"a": 3.552, "c": 5.127}, "sites": [["Pt", "1a", 0, 0, 0], ["S", "2d", "1/3", "2/3", 0.2391]], "relaxed_in": "r²SCAN+rVV10", "starting_structure": "a measured one from the Crystallography Open Database"}, "values": {"optical_gap_by_G₀W₀_and_the_Wannier–Mott_model_in_eV": "1.17 (estimated for the indirect exciton, with the direct one at 1.46 eV, and with the binding by the Wannier–Mott model)", "energy_of_the_lowest_direct_exciton_by_G₀W₀_and_the_Wannier–Mott_model_in_eV": 1.46, "excess_of_the_least_direct_gap_over_the_band_gap_by_G₀W₀_before_the_exciton_in_eV": 0.29, "binding_energy_of_the_exciton_that_the_optical_gap_counts_in_eV": "0.01 (by the Wannier–Mott model)", "band_gap_by_G₀W₀_before_the_exciton_in_eV": 1.18, "is_found_to_have_a_dark_or_weak_lowest_exciton_with_no_bright_line_within_0.4_eV_(counted_as_no_if_its_brightness_isn't_calculated)": false}, "notes_on_the_results": {"notes": ["Band gap by G₀W₀: 1.18 eV, indirect, from Γ to a point near k = (0.01, 0.28, 0.3). The least direct gap is 1.47 eV, at a point near k = (0, 0.26, 0.28). In r²SCAN+rVV10 the valence-band top is at a point near k = (0, 0.17, 0.17), where G₀W₀'s band is too near its own top to tell which is higher. Here k is in the reciprocal axes of the conventional cell.", "The bands' curvature at r²SCAN's least direct gap suggests an exciton with a radius of 44 Å, too wide for the equation's k-meshes, so the equation wasn't tried. The Wannier–Mott model stands in, with r²SCAN's masses and an electronic permittivity of 14.91 by perturbation theory. It gives a binding energy of 0.01 eV. The exciton's brightness isn't calculated.", "Optical gap: 1.17 eV, with a numerical error of about 0.07 eV. That is an estimate of the indirect exciton's energy. Only the direct exciton is calculated, which lies at 1.46 eV, and the indirect one is taken to be bound as strongly. Light makes an indirect exciton only with a phonon, so absorption begins weakly.", "Spin–orbit coupling widens r²SCAN's gap by 0.05 eV, which isn't included."], "on_the_method": {"caveats": ["The bands' curvature at r²SCAN's least direct gap suggests an exciton with a radius of 44 Å, too wide for the equation's k-meshes, so the equation wasn't tried. The Wannier–Mott model stands in, with r²SCAN's masses and an electronic permittivity of 14.91 by perturbation theory. It gives a binding energy of 0.01 eV.", "Optical gap: 1.17 eV, with a numerical error of about 0.07 eV. That is an estimate of the indirect exciton's energy."], "uncertainty_of_the_calculation": {"optical gap": "0.07 eV"}}}, "run_times": {"this_calculation": ["G₀W₀@r²SCAN quasiparticle energies with their ground state, 5 runs (3 atoms): from 3 s (9 k-points, 142 bands, 100 eV screening cutoff) to 14 min (288 k-points, 142 bands, 100 eV screening cutoff) on 4 vCPUs (Intel Xeon), summing to 18 min.", "G₀W₀@r²SCAN quasiparticle energies with their ground state (3 atoms, 9 k-points, 1,885 bands, 600 eV screening cutoff): 3.0 min on 16 vCPUs (Intel Xeon).", "r²SCAN+rVV10 single point with band energies (3 atoms, 450 k-points, bands at 45 k-points): 9 s on 4 vCPUs (Intel Xeon).", "r²SCAN single point, 2 runs (3 atoms): 2 s (240 k-points) and 7 s (864 k-points) on 4 vCPUs (Intel Xeon).", "r²SCAN single point with band energies, 6 runs (3 atoms): from 3 s (450 k-points, bands at 5 k-points) to 11 s (450 k-points, bands at 232 k-points) on 4 vCPUs (Intel Xeon), summing to 33 s.", "r²SCAN DFPT permittivity and Born charges with their ground state (3 atoms, 972 k-points, 1,080-point k-mesh for the field's response in a reduced basis, 8,064-point k-mesh for the sum of the electric susceptibility): 68 s on 16 vCPUs (AMD EPYC).", "r²SCAN+SOC single point with band energies (3 atoms, 288 k-points, with a search for the band edges over many further k-points): 72 s on 4 vCPUs (Intel Xeon).", "Together these used 2.4 vCPU-hours."]}}